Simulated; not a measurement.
{"formula": "RbPO3", "space_group": "Pnma", "property": "lattice thermal conductivity", "of": {"temperature_K": 300}, "method": {"name": "harmonic phonons by finite displacements in r²SCAN", "program": "Our DFT code for the forces and phonopy 4.13 for the interpolation, with our own scripts for the force constants and sums", "known_error": "In our tests of r²SCAN, 11 of 136 crystals with a measured structure had an imaginary mode, and in 7 crystals whose lowest mode was at 20i to 73i cm⁻¹, VASP's lay within 9 cm⁻¹ of it."}, "notes": ["The remaining notes are on the crystal's structure and ground state.", "A real form can lie above another if it is made at high pressure or temperature. DFT can also misrank two forms, as r²SCAN puts rutile above anatase, and hcp Co above bcc.", "The gap in r²SCAN is typically 20 to 30% too narrow, by our tests."], "caution": "Some of these results are doubtful; see the notes after them.", "structure": {"cell": {"a": 4.524, "b": 6.114, "c": 12.796}, "sites": [["Rb", "4c", 0.2228, 0.25, 0.0948], ["P", "4c", 0.3286, 0.25, 0.8248], ["O", "4c", 0.1718, 0.25, 0.7115], ["O", "8d", 0.229, 0.54, 0.3798]], "relaxed_in": "r²SCAN", "starting_structure": "a calculated one from the Materials Project"}, "values": {"conductivity_W_per_m_K": null}, "ground_state": {"method": "r²SCAN", "program": "our DFT code", "energy_above_hull_meV_per_atom": 12, "magnetic_order": "none"}, "notes_on_the_results": {"notes": ["No conductivity was calculated, since the Boltzmann equation needs every phonon to be real.", "There are imaginary modes at 4 of the 8 wavevectors that were calculated. The lowest calculated mode is 45i cm⁻¹ at Γ. It has 95% of its kinetic energy on O. O moves furthest. So the crystal would distort at 0 K, unless zero-point motion prevents it. Heat can make such a structure stable, which harmonic phonons can't show.", "The remaining notes are on the crystal's structure and ground state.", "The crystal lies 12 meV per atom above another structure of this formula, a measured one (COD 2310557) in space group P2_1/c."]}, "run_times": {"this_property": ["Our DFT code, r²SCAN single point (20 atoms, 48 k-points): 15 s on 4 vCPUs (Intel Xeon).", "Our DFT code, r²SCAN single point, 79 runs: from 6 s (20 atoms, 48 k-points) to 37 s (40 atoms, 24 k-points) on 16 vCPUs (Intel Xeon), summing to 23 min.", "Our DFT code, r²SCAN DFPT permittivity and Born charges with their ground state (20 atoms, 24 k-points, further k-points of its own for the field's response): 14 s on 16 vCPUs (Intel Xeon).", "phonopy, phonon spectrum and thermal properties from given force constants (20 atoms): 8 s on 4 vCPUs (Intel Xeon).", "phonopy, phonon density of states from given force constants (20 atoms): 2 s on 4 vCPUs (Intel Xeon).", "Together these used 6.1 vCPU-hours."]}}